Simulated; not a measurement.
{"formula": "MgSe2", "space_group": "Pnnm", "property": "band gap under pressure", "method": {"name": "r²SCAN, from cells of slightly less and more volume with the shape and atoms relaxed, at 0 K", "program": "dft", "known_error": "In our tests of r²SCAN on nine mostly stiff crystals without moments, the gap's dE/d ln V was on average 1.0 eV from the measured one and its dE/dP 7 meV per GPa, though a soft crystal's error per GPa can be many times that."}, "notes": ["The remaining notes are on the crystal's structure and ground state.", "The gap in r²SCAN is typically 20 to 30% too narrow, by our tests."], "caution": "Some of these results are doubtful; see the notes after them.", "values": {"gap_slope_with_pressure_meV_per_GPa": 11.4, "gap_slope_with_log_volume_eV": -0.6, "least_direct_gap_slope_with_log_volume_eV": 0.92, "hydrostatic_bulk_modulus_GPa": 52.7}, "structure": {"cell": {"a": 5.25, "b": 6.49, "c": 4.089}, "sites": [["Mg", "2a", 0, 0, 0], ["Se", "4g", 0.1816, 0.3906, 0]], "relaxed_in": "r²SCAN", "starting_structure": "a calculated one from the Alexandria database"}, "ground_state": {"method": "r²SCAN", "program": "dft", "energy_above_hull_meV_per_atom": 40, "band_gap_eV": 1.49, "magnetic_order": "none"}, "notes_on_the_results": {"notes": ["With 2% less and more volume (steps of 0.02 in ln V), and the shape and atoms relaxed, the pressure changes by +1.10 and −1.01 GPa, which is a bulk modulus of 52.7 GPa. Each 1% of volume changes a by 0.25%, b by 0.28% and c by 0.46%.", "The r²SCAN gap changes by +11 meV when squeezed and by −13 meV when stretched, so dE/d ln V is −0.60 eV and dE/dP is 11.4 meV per GPa.", "The least direct gap changes by −19 meV when squeezed and by +18 meV when stretched, so its dE/d ln V is 0.92 eV and its dE/dP is −17.4 meV per GPa.", "A slope of under 1 eV in the volume is within the method's error, so even its sign is unsure.", "The remaining notes are on the crystal's structure and ground state.", "The crystal lies 40 meV per atom above another structure of this formula, one from the Materials Project in space group Pa-3."]}, "run_times": {"this_property": ["r²SCAN relaxation in a fixed cell, 6 runs (6 atoms, 280 k-points): from 10 s (1 step) to 21 s (4 steps) on 4 vCPUs (AMD EPYC), summing to 92 s.", "r²SCAN single point with band energies, 3 runs (6 atoms, 72 k-points, bands at 61 k-points): 9 to 10 s each on 4 vCPUs (AMD EPYC), summing to 28 s.", "Together these used 8.0 vCPU-minutes."]}}